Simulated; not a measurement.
{"formula": "BiAlGeO5", "space_group": "C2/c", "property": "spin–orbit splittings at the band edges", "method": {"name": "r²SCAN with spin–orbit coupling", "program": "dft", "known_error": "In our tests on 11 semiconductors with no atom heavier than tellurium, r²SCAN's split-off energies were typically 5% under the measured ones (in Carrier and Wei, arXiv:cond-mat/0403409), while its gaps are usually too narrow, and its spin splittings have had only one test against measurement (Sakano et al., arXiv:1205.3005)."}, "notes": ["The bands, and so the gap, were made self-consistent with spin–orbit coupling, with no atom moved.", "The crystal has an inversion, which with time reversal keeps every level twofold, so no band's spins are split.", "Coordinates of k are in the reciprocal axes of the conventional cell.", "The remaining notes are on the crystal's structure and ground state.", "With spin–orbit coupling a gap in r²SCAN is usually too narrow, so it needn't be nearer the real one than the gap without."], "structure": {"cell": {"a": 6.626, "b": 8.868, "c": 6.948, "beta": 112.59}, "sites": [["Bi", "4e", 0, 0.3092, 0.25], ["Al", "4a", 0, 0, 0], ["Ge", "4e", 0, 0.6778, 0.25], ["O", "4e", 0, 0.0676, 0.25], ["O", "8f", 0.1051, 0.205, 0.6029], ["O", "8f", 0.2002, 0.4322, 0.9319]], "relaxed_in": "r²SCAN", "starting_structure": "a calculated one from the Alexandria database"}, "values": {"r²SCAN_gap_without_the_coupling_eV": 2.96, "r²SCAN_gap_with_the_coupling_eV": 2.58, "valence_top_at": "Γ", "conduction_bottom_at": "near k = (0.17, 0, −0.19)", "valence_spin_splitting_meV": 0, "valence_spin_splitting_coefficient_α_eV_Å": 0, "conduction_spin_splitting_meV": 0, "conduction_spin_splitting_coefficient_α_eV_Å": 0}, "ground_state": {"method": "r²SCAN", "program": "dft", "energy_above_hull_meV_per_atom": 38, "magnetic_order": "none"}, "notes_on_the_results": {"notes": ["Without the coupling, neither edge is a threefold level that lies clear of the other bands, so no split-off energy is given.", "The remaining notes are on the crystal's structure and ground state.", "Another structure of this formula, one built by analogy with a form of YAlGeO₅, in space group Pbam, lies 25 meV per atom below the crystal.", "Without spin–orbit coupling, a wide gap in r²SCAN of an oxide of Bi is typically within about 10% of the measured edge of absorption."]}, "run_times": {"this_property": ["r²SCAN+SOC single point with band energies (16 atoms, 48 k-points, with a search for the band edges over many further k-points): 10 s on 16 vCPUs (AMD EPYC)."]}}